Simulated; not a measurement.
{"formula": "BiC3N3H6S6", "space_group": "P-1", "property": "refractive index and optical absorption", "method": {"name": "r²SCAN+rVV10 by independent particles, moved to HSE06's gap, without excitons, local fields, phonons or spin–orbit coupling", "program": "dft", "known_error": "In our tests on three crystals of molecules or rare-gas atoms the refractive index was 6 to 9% too high, partly because their relaxed cells are denser than the measured ones."}, "notes": ["Local fields, which are strong in a molecule or a molecular ion, would lower the index most along its bonds, and can halve the birefringence. If p, d or f levels of Bi form a band edge, spin–orbit coupling mixes them, which can brighten a weak or forbidden transition, though not one that parity forbids, and can shrink the spread between polarisations.", "The onsets rest on HSE06's gap, which is too narrow in such crystals, and leave out excitons, which lower a real edge and so take back much of that error, or reverse it. In our two tests, that gap lay 0.3 and 0.4 eV above the measured edge of absorption.", "Coordinates of k are in the reciprocal axes of the conventional cell.", "The remaining notes are on the crystal's structure and ground state.", "Without spin–orbit coupling, the gap in r²SCAN+rVV10 of a compound of Pb, Bi or Po can be far wider than the real one, as it is in PbTe and Bi₂Te₃.", "With spin–orbit coupling a gap in r²SCAN+rVV10 is usually too narrow, so it needn't be nearer the real one than the gap without."], "caution": "Some of these results are doubtful; see the notes after them.", "values": {"refractive_index_at_long_wavelengths": 2.28, "electronic_permittivity": 5.2, "refractive_index_at_589_nm": 2.44, "refractive_index_at_589_nm_by_polarisation": {"at 50° from a": 2.23, "at 37° from b": 2.47, "at 40° from a": 2.6}, "birefringence_at_long_wavelengths": 0.306, "birefringence_at_589_nm": 0.365, "abbe_number": 10, "onset_of_direct_absorption_at_1_per_μm_eV": 3.39, "onset_above_band_gap_eV": 0.09, "onset_of_direct_absorption_at_10_per_μm_eV": 3.56, "direct_absorption_at_589_nm_per_μm": 0, "efficiency_of_an_ideal_solar_cell_0.5_μm_thick_by_direct_absorption_percent": 1.8}, "structure": {"cell": {"a": 5.82, "b": 8.232, "c": 12.393, "alpha": 104.29, "beta": 94.86, "gamma": 90.05}, "sites": [["Bi", "2i", 0.0383, 0.1429, 0.189], ["C", "2i", 0.1282, 0.472, 0.3842], ["C", "2i", 0.1495, 0.3289, 0.992], ["C", "2i", 0.357, 0.0821, 0.7384], ["N", "2i", 0.1794, 0.6272, 0.4434], ["N", "2i", 0.2003, 0.3902, 0.9081], ["N", "2i", 0.5146, 0.1874, 0.7202], ["H", "2i", 0.0654, 0.7204, 0.443], ["H", "2i", 0.0933, 0.3729, 0.8373], ["H", "2i", 0.3161, 0.6473, 0.5024], ["H", "2i", 0.3421, 0.4657, 0.9143], ["H", "2i", 0.3418, 0.7817, 0.2261], ["H", "2i", 0.478, 0.2549, 0.6632], ["S", "2i", 0.1002, 0.0481, 0.6574], ["S", "2i", 0.1031, 0.7895, 0.0238], ["S", "2i", 0.1298, 0.5648, 0.699], ["S", "2i", 0.3099, 0.3121, 0.3907], ["S", "2i", 0.3251, 0.3714, 0.113], ["S", "2i", 0.4185, 0.9805, 0.8423]], "relaxed_in": "r²SCAN+rVV10", "starting_structure": "a calculated one from the Materials Project"}, "ground_state": {"method": "r²SCAN+rVV10", "program": "dft", "energy_above_hull_meV_per_atom": 88, "magnetic_order": "none"}, "notes_on_the_results": {"notes": ["Every transition is moved up by 0.58 eV, which makes the least direct gap 3.32 eV, as in HSE06. The band gap in HSE06 is 3.29 eV, and without phonons nothing is absorbed between the two.", "The transition across r²SCAN+rVV10's least direct gap, at a point near k = (0.49, −0.44, 0.19), is weak: its Kane energy 2|p|²/m is 0.02 eV, as a mean over polarisations. The first transition at that point whose mean Kane energy is 1 eV or more lies 0.59 eV higher.", "Some polarisation reaches 1 per μm at 3.36 eV, and at 3.46 eV all of them do, a spread of 0.10 eV. The first polarisation lies at 46° from b and the last at 19° from c, 77° apart.", "Up to 10 eV, the mean ε₂, smoothed by 0.1 eV, has a peak of 10 at 4.5 eV.", "Spin–orbit coupling, which is left out, narrows the least direct gap by 0.54 eV, and may move the onsets by as much. A solar cell's efficiency could be far from this one."]}, "run_times": {"this_property": ["HSE06 single point with band energies (38 atoms, 20 k-points, bands at 9 k-points): 45 s on 32 vCPUs (Intel Xeon).", "r²SCAN+rVV10 single point with independent-particle optics (38 atoms, 36 k-points, 18-point k-mesh for the optics, 204 bands, k·p interpolation between the k-points): 23 s on 16 vCPUs (AMD EPYC).", "r²SCAN+rVV10 single point with independent-particle optics (38 atoms, 36 k-points, 1 k-point for the optics, 61 empty bands): 19 s on 16 vCPUs (AMD EPYC).", "Together these used 35 vCPU-minutes."]}}